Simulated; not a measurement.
{"formula": "Cs2LiCr(CN)6", "space_group": "P2_1/c", "property": "magnetic ordering temperature, exchange couplings and magnons", "method": {"name": "r²SCAN fit to collinear orders' energies, with a classical Monte Carlo", "program": "The DFT code and UppASD 6.0.2", "known_error": "On insulators in our tests, it came within a quarter of the measured ordering temperature for 8 of 17, and was mostly too high."}, "notes": ["These values belong to the calculated collinear order, which may well not be the real one, and another order would have others.", "The couplings are from the energies of collinear orders, with the relaxed crystal held. 13 runs were made, in cells of up to 64 atoms. The k-meshes have 9 to 18 points.", "The magnons are from linear spin-wave theory without anisotropy.", "The Curie–Weiss temperature is much rougher than an ordering temperature, and can have the wrong sign where couplings compete.", "A coupling's neighbours are the number of such pairs that an atom of its first site has, on average.", "With the same couplings, quantum spins S would have mean-field and Curie–Weiss temperatures (S + 1)/S times as large as these classical ones.", "For Cr, Mn, Fe and Ni, r²SCAN's couplings are about 1.2 to 2.2 times too strong (judging by Alaei et al., arXiv:2504.15764). Classical spins order too low, which partly hides that in the temperature.", "The remaining notes are on the crystal's structure and ground state.", "r²SCAN can choose the wrong magnetic order, or give one to a crystal that really has none."], "caution": "Some of these results are doubtful; see the notes after them.", "structure": {"cell": {"a": 7.512, "b": 7.617, "c": 13.043, "beta": 124.81}, "sites": [["Cs", "4e", 0.2409, 0.0335, 0.7497], ["Li", "2a", 0, 0, 0], ["Cr", "2d", 0.5, 0, 0.5], ["C", "4e", 0.2707, 0.1652, 0.4839], ["C", "4e", 0.344, 0.0033, 0.3104], ["C", "4e", 0.3169, 0.7116, -0.0176], ["N", "4e", 0.1412, 0.2402, 0.9751], ["N", "4e", 0.2534, 0.007, 0.2025], ["N", "4e", 0.2111, 0.6686, 0.4712]], "relaxed_in": "r²SCAN", "starting_structure": "a measured one from the Crystallography Open Database"}, "values": {"neel_temperature_K": 2.1, "mean_field_temperature_K": 3.2, "curie_weiss_temperature_K": -6.2, "model_keeps_the_order": true, "magnon_bandwidth_meV": 0.81, "fastest_magnon_speed_km_per_s": 0.66, "slowest_magnon_speed_km_per_s": 0.27, "mean_spins_with_what_they_induce_μB": {"Cr": 3.0}, "chief_couplings": [{"pair": "Cr–Cr", "distance_Å": 7.51, "neighbours": 2, "spins": "parallel", "J_meV": -0.09}, {"pair": "Cr–Cr", "distance_Å": 7.55, "neighbours": 4, "spins": "opposed", "J_meV": -0.15}, {"pair": "Cr–Cr", "distance_Å": 7.58, "neighbours": 4, "spins": "opposed", "J_meV": -0.15}, {"pair": "Cr–Cr", "distance_Å": 7.62, "neighbours": 2, "spins": "parallel", "J_meV": -0.1}]}, "ground_state": {"method": "r²SCAN", "program": "dft", "energy_above_hull_meV_per_atom": 160, "magnetic_order": "antiferromagnetic"}, "notes_on_the_results": {"notes": ["They are fitted to E = −Σ J e·e over pairs of unit vectors, so a positive J favours parallel spins. There are 4 couplings, out to 7.6 Å, which take in those of longer bonds. The fit misses the energies by 0.00 meV per spin, where those energies span 1.2 meV per spin.", "All of one atom's couplings add up to: Cr +0.83 meV. In such a sum each counts as positive where it favours this order. In the model, parallel spins lie 1.2 meV per spin above this order, with the structure held.", "In the model this order is stable against every small turn, so no spiral, canting or other order lies lower.", "Couplings that oppose this order cancel 32% of those that favour it. The Monte Carlo's figure is sensitive to errors in that share.", "The remaining notes are on the crystal's structure and ground state.", "The spins lie 7.5 Å or more apart and hardly couple, so they would be paramagnetic at all but the lowest temperatures.", "Without a U, the gap in r²SCAN of a compound with moments on an open d shell can be several times too narrow."]}, "run_times": {"this_property": ["r²SCAN single point, 13 runs (spin-polarised): from 10 s to 40 s (both of those: 64 atoms, 12 k-points) on 16 vCPUs, summing to 4.9 min.", "UppASD, classical Heisenberg Monte Carlo temperature scan with the model's ground state and spin waves (2 spins and 12 couplings per cell, supercells of some thousands of spins): 34 s on 16 vCPUs (AMD EPYC).", "Together these used 88 vCPU-minutes."]}}